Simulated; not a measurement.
{"formula": "Y6RhIn2", "space_group": "P-62m", "property": "magnetic ground state among collinear orders", "method": {"name": "r²SCAN", "program": "dft", "known_error": "On metals with no moment on V to Ni or in an f shell in our tests, it told rightly whether a magnet has a net moment or is an antiferromagnet in 4 of 7, gave moments to 7 of 18 that have no magnetic order, and made weak magnets' moments several times too large. Its competing phases and elements may have used any of our builds. Put on one zero, their energies agreed within 0.13 meV per atom in nine of ten, but about one magnetic run in fifty ended in another state."}, "notes": ["The moments are spins alone, and a site's is that within a sphere whose radius is about 0.4 of its atom's shortest bond.", "A label such as Y1 counts that element's sites, in the structure's order.", "The polarisation is averaged over about 0.1 eV.", "r²SCAN can give a metal moments that are too large, or that the real one lacks, and can choose the wrong order."], "caution": "Some of these results are doubtful; see the notes after them.", "values": {"magnetic_order": "ferromagnetic", "kind_of_order_is_decided_in_this_method": true, "net_moment_μB_per_formula_unit": 2.49, "magnetisation_T": 0.12, "site_moments_μB": {"Y1": 0.25, "Y2": 0.1, "Rh": 0.07, "In": -0.09}, "spin_polarisation_at_fermi_level_percent": 47, "list_of_orders": [{"order": "parallel spins", "energy_meV_per_magnetic_atom": 0}, {"order": "parallel spins (0.2 μB on only 1/3 of the Y)", "energy_meV_per_magnetic_atom": 32}, {"order": "parallel spins on Y2 with Y1 opposed (0.2 μB on only 1/6 of the Y)", "energy_meV_per_magnetic_atom": 41}]}, "structure": {"cell": {"a": 8.709, "c": 3.842}, "sites": [["Y", "3f", 0.4015, 0, 0], ["Y", "3g", 0.7599, 0, 0.5], ["Rh", "1a", 0, 0, 0], ["In", "2d", "1/3", "2/3", 0.5]], "relaxed_in": "r²SCAN", "starting_structure": "a calculated one from the Alexandria database"}, "ground_state": {"method": "r²SCAN", "program": "dft", "energy_above_hull_meV_per_atom": 32}, "notes_on_the_results": {"notes": ["By their coarse meshes of k-points, the list's energies can be several meV off.", "This is the lowest state found from eight collinear starts. The list's distances and energies, per magnetic atom, are from rougher runs with fewer k-points, on the structure relaxed from parallel spins. With the two compared states relaxed and with the full k-points, the best other state lies 45 meV per magnetic atom higher. The list leaves out further states, from +49 up. The atoms that count as magnetic here are half of the Y."]}}